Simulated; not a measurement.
{"formula": "Bi7O5F11", "space_group": "C2", "property": "Bader charges", "method": {"name": "r²SCAN, with Bader's analysis of the density", "program": "our DFT code", "known_error": "In our tests on over 100 crystals, our DFT code's and VASP's mean charges of an element differed by 0.01 e in the median, and by about 0.3 e at most, in perchlorates, where our DFT code's match a calculation with all the electrons."}, "notes": ["Sites are numbered by element in the order of the structure's list, and are given only where an element's atoms differ by 0.05 e or more.", "A Bader charge is not an oxidation state: in a salt it's usually smaller, and in an alloy it also counts how the atoms share the space.", "Our own script averages the atoms' charges, and gives any maximum of the density on a bond between two like atoms of a non-metal or metalloid to those atoms.", "The values leave out spin–orbit coupling.", "The remaining notes are on the crystal's structure and ground state.", "With spin–orbit coupling a gap in r²SCAN is usually too narrow, so it needn't be nearer the real one than the gap without."], "structure": {"cell": {"a": 13.547, "b": 5.536, "c": 9.178, "beta": 95.73}, "sites": [["Bi", "2a", 0, 0, 0], ["Bi", "4c", 0.0693, 0.6078, 0.7119], ["Bi", "4c", 0.1251, 0.0232, 0.4206], ["Bi", "4c", 0.193, 0.5953, 0.1392], ["O", "2b", 0, 0.8096, 0.5], ["O", "4c", 0.0573, 0.8233, 0.2257], ["O", "4c", 0.107, 0.7295, 0.9499], ["F", "2b", 0, 0.3037, 0.5], ["F", "4c", 0.0578, 0.3321, 0.2169], ["F", "4c", 0.1418, 0.972, 0.6918], ["F", "4c", 0.179, 0.2434, 0.981], ["F", "4c", 0.1894, 0.6587, 0.4643], ["F", "4c", 0.2439, 0.9671, 0.2419]], "relaxed_in": "r²SCAN", "starting_structure": "a measured one from the Crystallography Open Database"}, "values": {"mean_charges_e": {"Bi": 2.13, "O": -1.23, "F": -0.79}, "charges_of_unlike_sites_e": {"Bi1": 2.05, "Bi2": 2.12, "Bi3": 2.15, "Bi4": 2.16}, "mean_basin_volumes_Å3": {"Bi": 17.9, "O": 12.6, "F": 14.0}}, "ground_state": {"method": "r²SCAN", "program": "our DFT code", "energy_above_hull_meV_per_atom": 0, "magnetic_order": "none"}, "notes_on_the_results": {"notes": ["The remaining notes are on the crystal's structure and ground state.", "Without spin–orbit coupling, a wide gap in r²SCAN of an oxide of Bi is typically within about 10% of the measured edge of absorption."]}, "run_times": {"this_property": ["Our DFT code, r²SCAN single point with Bader charges (23 atoms, 108 k-points): 18 s on 16 vCPUs (AMD EPYC)."]}}